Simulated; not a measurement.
{"formula": "Nb2Se2ICl", "space_group": "Imm2", "property": "orbital make-up of the electronic states", "method": {"name": "r²SCAN+rVV10, with Löwdin's projections of the states", "program": "our DFT code", "known_error": "In our tests on 61 crystals, our DFT code and VASP agreed within 0.05 eV on a centre and 1 point on a share nine times in ten, but another choice of orbitals often changes a share by 10 to 60% of itself, and typically moves a centre by 0.1 eV, or by 0.3 for an early metal's d and 0.7 for a metal's p."}, "notes": ["Our DFT code projects the states on free atoms' orbitals, made orthogonal by Löwdin's method, and our own script averages over energy, so counts and shares are approximate.", "A shell's centre is the mean energy of the middle 80% of its filled states, over all its element's atoms, and its marks are the means around their 10% and 90% points. Its count includes its share of the bonds, so a formally empty shell has one too.", "Energies are from the valence-band top, and states are counted down to −17 eV. A shell may have gaps between its marks, so its centre is a mean and needn't be a level. Weight in a distant band can pull a mark far out, and the centre too.", "The shares of the highest filled and the lowest empty state are means over any states that are degenerate with them. Those within 0.3 eV can differ, since a flatter band nearby can outweigh that state.", "The rest of the states lies in shells that aren't named, such as most elements' outer s, or in no orbital, as between the atoms. Most metals' empty p shells aren't projected on, so their neighbours' counts and shares take in part of that weight.", "These states are calculated without spin–orbit coupling, which would split I 5p and Se 4p."], "caution": "The crystal's structure or ground state is in some doubt; see the notes after the results.", "structure": {"cell": {"a": 7.565, "b": 7.461, "c": 10.286}, "sites": [["Nb", "4c", 0.2215, 0, 0], ["Nb", "4d", 0, 0.186, 0.1947], ["Se", "4c", 0.2766, 0, 0.2399], ["Se", "4d", 0, 0.2441, 0.953], ["I", "4c", 0.2536, 0, 0.7087], ["Cl", "4d", 0, 0.2781, 0.4606]], "relaxed_in": "r²SCAN+rVV10", "starting_structure": "a calculated one, made by putting other elements into a structure from the Materials Project or the Crystallography Open Database and relaxing it with the learned potential PET-OMat"}, "values": {"filled_shells": {"Nb 4d": {"electrons_per_atom": 4.1, "centre_eV": -2.67, "lower_mark_eV": null, "upper_mark_eV": -0.4}, "Se 4p": {"electrons_per_atom": 4.3, "centre_eV": -3.44, "lower_mark_eV": -5.3, "upper_mark_eV": -1.8}, "I 5p": {"electrons_per_atom": 5.2, "centre_eV": -3.23, "lower_mark_eV": -5.3, "upper_mark_eV": -1.8}, "Cl 3p": {"electrons_per_atom": 5.4, "centre_eV": -4.79, "lower_mark_eV": -5.8, "upper_mark_eV": -2.9}}, "shares_within_0.3_eV_of_the_valence_band_top_percent": {"Nb 4d": 79, "Se 4p": 12, "I 5p": 4, "Cl 3p": 2, "the rest": 4}, "shares_within_0.3_eV_of_the_conduction_band_bottom_percent": {"Nb 4d": 81, "Se 4p": 9, "I 5p": 2, "Cl 3p": 2, "the rest": 6}, "shares_of_the_highest_filled_state_percent": {"Nb 4d": 76, "Se 4p": 18, "I 5p": 4, "the rest": 2}, "shares_of_the_lowest_empty_state_percent": {"Nb 4d": 77, "Se 4p": 8, "I 5p": 3, "Cl 3p": 3, "the rest": 8}}, "ground_state": {"method": "r²SCAN+rVV10", "program": "our DFT code", "energy_above_hull_meV_per_atom": 33, "magnetic_order": "none", "kind_of_order_is_decided_in_this_method": false}, "notes_on_the_results": {"notes": ["Part of Nb 4d lies far down, among the s bands, which pull its lower mark down to −7.6 eV, so that isn't given as a value.", "The remaining notes are on the crystal's structure and ground state.", "A rougher run with a net moment of 2 μB held in the primitive cell lay 12.0 meV per atom lower, so a state with moments probably lies lower.", "In r²SCAN+rVV10, a gap as narrow as this crystal's is often half the real one, or less."]}, "run_times": {"this_property": ["Our DFT code, r²SCAN+rVV10 single point with density of states (12 atoms, 6×6×6 k-mesh, 11×11×11 k-mesh for the density of states): 85 s on 16 vCPUs (Intel Xeon)."]}}